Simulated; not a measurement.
{"formula": "Ti4CoNiP2", "space_group": "Pm", "property": "electric field gradients and quadrupole couplings", "method": {"name": "r²SCAN", "program": "our DFT code", "known_error": "In our tests on 74 crystals, 83 quadrupole couplings of various elements lay typically 10% from the measured ones, and within 25% four times in five, though small ones can be far off."}, "notes": ["The gradients are for atoms at rest. Vzz is the tensor's principal value of largest size. A coupling is the size of eQVzz/h, for the isotope's tabulated quadrupole moment Q (Stone, IAEA, INDC(NDS)-0833, 2021). A site's number counts its element's sites in the structure's order.", "The gradient at Ni is less sure than the known error says. In our repeats of gradients over 0.3 × 10²¹ V/m² that passed our other checks, our DFT code's and VASP's sizes differed by over a quarter at 17 of 48 sites of Ni and 12 of 44 of Ir, against 4% of all others.", "The remaining notes are on the crystal's structure and ground state.", "r²SCAN puts the magnetic metals Cr, Fe and Co too low in energy beside many of their compounds, so one that has been made can seem unstable, most of all where that element is among its competing phases."], "caution": "Some of these results are doubtful; see the notes after them.", "structure": {"cell": {"a": 4.885, "b": 3.462, "c": 6.945, "beta": 109.65}, "sites": [["Ti", "1a", 0, 0, 0], ["Ti", "1a", 0.4865, 0, 0.5006], ["Ti", "1b", 0.0653, 0.5, 0.6537], ["Ti", "1b", 0.5496, 0.5, 0.1379], ["Co", "1a", 0.4108, 0, 0.8738], ["Ni", "1b", 0.1365, 0.5, 0.2819], ["P", "1a", 0.9105, 0, 0.3656], ["P", "1b", 0.6387, 0.5, 0.7833]], "relaxed_in": "r²SCAN", "starting_structure": "a calculated one from the Open Quantum Materials Database"}, "values": {"sites": {"Ti1": {"Vzz_1e21_V_per_m2": -2.76, "asymmetry": 0.05, "isotope": "49Ti", "quadrupole_coupling_size_MHz": 16.5, "highest_NQR_line_MHz": 3.54}, "Ti2": {"Vzz_1e21_V_per_m2": 0.66, "asymmetry": 0.21, "isotope": "49Ti", "quadrupole_coupling_size_MHz": 3.96, "highest_NQR_line_MHz": 0.845}, "Ti3": {"Vzz_1e21_V_per_m2": 0.86, "asymmetry": 0.1, "isotope": "49Ti", "quadrupole_coupling_size_MHz": 5.11, "highest_NQR_line_MHz": 1.09}, "Ti4": {"Vzz_1e21_V_per_m2": -1.21, "asymmetry": 0.17, "isotope": "49Ti", "quadrupole_coupling_size_MHz": 7.2, "highest_NQR_line_MHz": 1.54}, "Co": {"Vzz_1e21_V_per_m2": -1.81, "asymmetry": 0.23, "Vzz_axis": "at 84° to its shortest bond (to P)", "isotope": "59Co", "quadrupole_coupling_size_MHz": 18.4, "highest_NQR_line_MHz": 3.92}, "Ni": {"Vzz_1e21_V_per_m2": -1.64, "asymmetry": 0.79, "isotope": "61Ni", "quadrupole_coupling_size_MHz": 6.41, "highest_NQR_line_MHz": 3.52}, "P1": {"Vzz_1e21_V_per_m2": 0.6, "asymmetry": 0.56}, "P2": {"Vzz_1e21_V_per_m2": 0.44, "asymmetry": 0.83}}}, "ground_state": {"method": "r²SCAN", "program": "our DFT code", "energy_above_hull_meV_per_atom": 73, "magnetic_order": "none"}, "notes_on_the_results": {"notes": ["By Löwdin's projections, Co's d orbitals hold 7.92 electrons, and dxy + dx²−y² − (dxz + dyz)/2 − dz² is −0.07, with z along the axis of Vzz. These counts move charge from anions to cations, so they compare only between sites with like neighbours, and to about 0.03 electron. A positive imbalance makes Vzz more positive, but uneven p orbitals, which aren't counted, often outweigh it.", "At Ti1, Ti2, Ti3, Ti4, Ni, P1 and P2, a coarser mesh of k-points may change the gradient by up to a quarter, or by 0.04 × 10²¹ V/m² where it is small.", "Where the asymmetry is near 1, Vzz's sign and axis say little."]}, "run_times": {"this_property": ["Our DFT code, r²SCAN single point with electric field gradients, 2 runs (8 atoms): 24 s (1,584 k-points) and 69 s (3,600 k-points) on 16 vCPUs (AMD EPYC).", "Our DFT code, r²SCAN single point (8 atoms, 756 k-points): 28 s on 16 vCPUs (Intel Xeon).", "Together these used 32 vCPU-minutes."]}}